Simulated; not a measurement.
{"formula": "Bi2CdS4", "space_group": "C2/m", "property": "relaxed structure and ground state", "method": {"name": "revPBE", "program": "dft", "in_general": "The crystal is relaxed with density functional theory in a plane-wave PAW code, using revPBE, a GGA functional, with spin. DFT starts from a learned potential's guess (PET-MAD or PET-OMat) where that lies near the starting structure, and from the starting structure too where the guess goes far. A few collinear magnetic orders are tried wherever a moment survives, and the relaxation keeps the starting symmetry unless such an order lowers it. All this is at 0 K, for perfectly ordered crystals, without zero-point energy, spin–orbit coupling, a Hubbard U or long-range dispersion forces.", "caveats": ["Spin–orbit coupling, which is left out, may narrow or close this gap. In our tests on 266 insulators with bismuth, pooled over methods from PBE and r²SCAN to hybrids and G₀W₀, it took 0.45 eV off the gap in the median, and up to 1.7."]}, "values": {"volume_Å3_per_atom": 27.44, "density_g_per_cm3": 5.69, "formation_energy_eV_per_atom": -0.387, "band_gap_eV": 1.63, "least_direct_gap_eV": 1.71, "magnetic_order": "none"}, "structure": {"cell": {"a": 13.527, "b": 4.071, "c": 15.503, "beta": 115.87}, "sites": [["Bi", "4i", 0.2236, 0, 0.3741], ["Bi", "4i", 0.3506, 0, 0.1296], ["Cd", "2a", 0, 0, 0], ["Cd", "2c", 0, 0, 0.5], ["S", "4i", 0.0007, 0, 0.1679], ["S", "4i", 0.1701, 0, 0.6707], ["S", "4i", 0.3336, 0, 0.9558], ["S", "4i", 0.3842, 0, 0.5491]], "relaxed_in": "revPBE", "starting_structure": "a calculated one from the Open Quantum Materials Database", "before_relaxation": {"space_group": "C2/m", "cell": {"a": 13.383, "b": 4.022, "c": 14.665, "beta": 116.51}, "sites": [["Bi", "4i", 0.2178, 0, 0.3686], ["Bi", "4i", 0.3482, 0, 0.1395], ["Cd", "2a", 0, 0, 0], ["Cd", "2c", 0, 0, 0.5], ["S", "4i", 0.0026, 0, 0.1753], ["S", "4i", 0.1722, 0, 0.6798], ["S", "4i", 0.332, 0, 0.9537], ["S", "4i", 0.389, 0, 0.5576]]}}, "notes_on_the_results": {"notes": ["Relaxed Bi₂CdS₄: space group C2/m, 14 atoms in the primitive cell, 27.44 Å³ per atom, 5.69 g/cm³", "Neighbours: Bi1 has 6 S at 2.63 to 3.30 Å. Bi2 has 5 S (1 at 2.60, 2 at 2.75 and 2 at 3.04 Å). Cd1 and Cd2 have 6 S at 2.60 to 2.89 Å [CdS₆ octahedron, uneven bonds, angles 84 to 96°]. S1 has 1 Cd at 2.60 Å and 3 Bi (2 at 2.75 and 1 at 3.30 Å). S2 has 1 Cd at 2.64 Å and 2 Bi at 2.75 Å. S3 and S4 have 3 Bi (1 at 2.60 to 2.63 and 2 at 3.03 to 3.04 Å) and 2 Cd at 2.87 to 2.89 Å. The shortest Bi–Cd distance is 3.95 Å.", "The strongest bonds, judged by their lengths, form layers, and the shortest contact between those is Bi–S at 3.30 Å.", "Formation energy: −0.387 eV per atom, from rhombohedral Bi (space group R-3m), hcp Cd (space group P6_3/mmc) and orthorhombic S₈ (space group Fddd).", "Magnetism: no moments survive from a start with parallel spins.", "Band gap (revPBE): 1.63 eV, indirect, from a point near k = (0.13, 0.2, −0.13) to a point near k = (0.67, 0, 0). The least direct gap is 1.71 eV, at a point near k = (0.78, 0, 0). Spin–orbit coupling, which is left out, may narrow or close this gap. In our tests on 266 insulators with bismuth, pooled over methods from PBE and r²SCAN to hybrids and G₀W₀, it took 0.45 eV off the gap in the median, and up to 1.7. Here k is in the reciprocal axes of the conventional cell."]}, "run_times": {"this_calculation": ["The learned potential PET-MAD, first guess at the structure, which DFT may not use (14 atoms): 14 s on 4 vCPUs (AMD EPYC).", "revPBE single point (14 atoms, 36 k-points, spin-polarised): 8 s on 4 vCPUs (AMD EPYC).", "revPBE relaxation (14 atoms, 36 k-points, 9 steps): 30 s on 4 vCPUs (Intel Xeon).", "revPBE relaxation (14 atoms, 135 k-points, 2 steps): 15 s on 16 vCPUs (Intel Xeon).", "revPBE single point with band energies (14 atoms, 36 k-points, bands at 75 k-points): 7 s on 16 vCPUs (AMD EPYC).", "revPBE single point with band energies, 2 runs (14 atoms, 36 k-points): 7 s (bands at 15 k-points) and 8 s (bands at 20 k-points) on 4 vCPUs (AMD EPYC).", "Together these used 10 vCPU-minutes."]}}